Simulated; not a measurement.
{"series": "Loss of a proton from W(VI) with n × acetate, at a net charge of 0", "what_changes": "the number of ligands, n", "about": "These values are gathered from the members' own records, and the series may have further members that aren't given here. A pair of members is compared in the methods that have both. The methods disagree on it if two put it in opposite orders, each by more than any stated margin, and it's otherwise too close to tell if one is within that margin. Signs are counted likewise. A percentage is null where the mean size is within the margin. Agreement between methods doesn't show that they're right.", "quantities": [{"quantity": "pKa, with 12 outer waters", "methods_and_checks": ["Single points in def2-TZVPD and SMD water, with any CCSD(T) in a local approximation (DLPNO) and near its basis limit, on B3LYP-D4's structures and vibrations of the lowest forms that a learned potential proposed, at 25 °C. Any CCSD(T) has ωB97M-V's outer waters. All methods share their arrangements, which scatter by about 6 kJ/mol a solute, so small differences between members may be chance. Against 183 pKa values of complexes and oxoacids that were measured, or follow from measured constants, ωB97M-V's values with 12 outer waters were 1.6 powers of ten off on average (26% of their mean size), with a mean error of −0.3. The other methods' average misses were: PBE0-D3(BJ) 2.2, r²SCAN-D4 2.6, CCSD(T) 2.1 (on 81). Between like-charged cases that differ only in the ion or the ligand, the 1548 changes were off by 55% of their measured mean size, and 90% of the 1221 of a power of ten or more had the right sign. Within one oxidation state, the 563 changes were off by 80% of their measured mean size, and 85% of the 362 of a power of ten or more had the right sign. The check of ωB97M-V, whose marks were 2 powers of ten, 50% and 85%, was missed. ", "The local approximation can err more for a metal's oxo ions than for other species. On seven such reactions it was within 0.04 eV of canonical CCSD(T) for four, and off by 1.0, 2.2 and 2.3 powers of ten for the rest, the last being for HMnO₄'s pKa with no outer waters, which it puts at −2.0 against the canonical −4.3 (about 50% off)."], "members": [{"member": "n = 1", "note": "[WO₂(C₂H₃O₂)(OH)(H₂O)₂] ⇌ [WO₂(C₂H₃O₂)(OH)₂(H₂O)]⁻ + H⁺.", "ωB97M-V": 3.4, "PBE0-D3(BJ)": 3.6, "r²SCAN-D4": 2.8, "CCSD(T)": 4.9}, {"member": "n = 2", "note": "[WO₂(C₂H₄O₂)₂(OH)₂] ⇌ [WO₂(C₂H₃O₂)₂(OH)(H₂O)]⁻ + H⁺.", "ωB97M-V": -0.9, "PBE0-D3(BJ)": -0.9, "r²SCAN-D4": -1.2, "CCSD(T)": -1.2}], "agreement": {"margin": 0.5, "all methods": {"on_each_member's_sign": {"agree": 2, "disagree": 0}, "on_each_pair's_order": {"agree": 1, "disagree": 0}}, "PBE0-D3(BJ) against ωB97M-V": {"on_each_member's_sign": {"agree": 2, "disagree": 0}, "on_each_pair's_order": {"agree": 1, "disagree": 0}, "mean_difference": 0.1, "mean_absolute_difference_as_percent_of_the_mean_size": 4.7, "mean_absolute_difference_in_changes_between_members_as_percent_of_their_mean_size": 4.7}, "r²SCAN-D4 against ωB97M-V": {"on_each_member's_sign": {"agree": 2, "disagree": 0}, "on_each_pair's_order": {"agree": 1, "disagree": 0}, "mean_difference": -0.45, "mean_absolute_difference_as_percent_of_the_mean_size": 20.9, "mean_absolute_difference_in_changes_between_members_as_percent_of_their_mean_size": 7.0}, "CCSD(T) against ωB97M-V": {"on_each_member's_sign": {"agree": 2, "disagree": 0}, "on_each_pair's_order": {"agree": 1, "disagree": 0}, "mean_difference": 0.6, "mean_absolute_difference_as_percent_of_the_mean_size": 41.9, "mean_absolute_difference_in_changes_between_members_as_percent_of_their_mean_size": 41.9}}}, {"quantity": "pKa, with no outer waters", "methods_and_checks": ["Single points in def2-TZVPD and SMD water, with any CCSD(T) in a local approximation (DLPNO) and near its basis limit, on B3LYP-D4's structures and vibrations of the lowest forms that a learned potential proposed, at 25 °C. Each species' form was chosen by ωB97M-V, allowing for outer waters, and so needn't be its lowest without them, or in another method. Against 184 pKa values of complexes and oxoacids that were measured, or follow from measured constants, ωB97M-V's values with no outer waters were 3.7 powers of ten off on average (61% of their mean size), with a mean error of −1.6. The other methods' average misses were: PBE0-D3(BJ) 3.7, r²SCAN-D4 3.6, LC-ωPBE-D3(BJ) 3.8, CCSD(T) 4.3 (on 98). Between like-charged cases that differ only in the ion or the ligand, the 1583 changes were off by 91% of their measured mean size, and 87% of the 1256 of a power of ten or more had the right sign. Within one oxidation state, the 564 changes were off by 118% of their measured mean size, and 85% of the 363 of a power of ten or more had the right sign. The check of ωB97M-V, whose marks were 2 powers of ten, 50% and 85%, was missed. ", "The local approximation can err more for a metal's oxo ions than for other species. On seven such reactions it was within 0.04 eV of canonical CCSD(T) for four, and off by 1.0, 2.2 and 2.3 powers of ten for the rest, the last being for HMnO₄'s pKa with no outer waters, which it puts at −2.0 against the canonical −4.3 (about 50% off)."], "members": [{"member": "n = 1", "note": "[WO₂(C₂H₃O₂)(OH)(H₂O)₂] ⇌ [WO₂(C₂H₃O₂)(OH)₂(H₂O)]⁻ + H⁺.", "ωB97M-V": -0.8, "PBE0-D3(BJ)": 1.7, "r²SCAN-D4": 0.4, "LC-ωPBE-D3(BJ)": 1.7, "CCSD(T)": 2.3}, {"member": "n = 2", "note": "[WO₂(C₂H₄O₂)₂(OH)₂] ⇌ [WO₂(C₂H₃O₂)₂(OH)(H₂O)]⁻ + H⁺.", "ωB97M-V": -0.6, "PBE0-D3(BJ)": 2.3, "r²SCAN-D4": 1.2, "LC-ωPBE-D3(BJ)": 2.1, "CCSD(T)": 0.8}], "agreement": {"margin": 0.5, "all methods": {"on_each_member's_sign": {"agree": 0, "disagree": 2}, "on_each_pair's_order": {"agree": 0, "disagree": 1}}, "PBE0-D3(BJ) against ωB97M-V": {"on_each_member's_sign": {"agree": 0, "disagree": 2}, "on_each_pair's_order": {"agree": 0, "disagree": 0, "too_close_to_tell": 1}, "mean_difference": 2.7, "mean_absolute_difference_as_percent_of_the_mean_size": 385.7, "mean_absolute_difference_in_changes_between_members_as_percent_of_their_mean_size": null}, "r²SCAN-D4 against ωB97M-V": {"on_each_member's_sign": {"agree": 0, "disagree": 1, "too_close_to_tell": 1}, "on_each_pair's_order": {"agree": 0, "disagree": 0, "too_close_to_tell": 1}, "mean_difference": 1.5, "mean_absolute_difference_as_percent_of_the_mean_size": 214.3, "mean_absolute_difference_in_changes_between_members_as_percent_of_their_mean_size": null}, "LC-ωPBE-D3(BJ) against ωB97M-V": {"on_each_member's_sign": {"agree": 0, "disagree": 2}, "on_each_pair's_order": {"agree": 0, "disagree": 0, "too_close_to_tell": 1}, "mean_difference": 2.6, "mean_absolute_difference_as_percent_of_the_mean_size": 371.4, "mean_absolute_difference_in_changes_between_members_as_percent_of_their_mean_size": null}, "CCSD(T) against ωB97M-V": {"on_each_member's_sign": {"agree": 0, "disagree": 2}, "on_each_pair's_order": {"agree": 0, "disagree": 0, "too_close_to_tell": 1}, "mean_difference": 2.25, "mean_absolute_difference_as_percent_of_the_mean_size": 321.4, "mean_absolute_difference_in_changes_between_members_as_percent_of_their_mean_size": null}}}]}